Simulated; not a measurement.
{"material": "amorphous SiO₂/largely crystalline HfO₂ with an oxide layer of 50% Sr and 50% Zr", "family": "dipole layers between amorphous silica and largely crystalline hafnia", "design": {"dopant": "Zr", "codopant": "Sr", "share": 50}, "added_cations_1e14_per_cm2": {"Sr": 3.63, "Zr": 3.63}, "method": "Learned potentials made this structure. NEP89 quenched the two films, and PET-MAD relaxed them, and then, with every mass set to 25 u, melted the middle of the stack at 5000 K, held it at 3200 K for 4.5 ps, cooled it to 1400 K in 9 ps and then to 100 K, and relaxed it. r²SCAN at 500 eV (PAW, Γ point, dipole correction) then relaxed it for up to 12 steps, towards 0.12 eV/Å. Atoms tagged 0 stayed where the potentials put them, and those tagged 2 moved as one body. The undoped stacks' and crystalline oxides' values were calculated beforehand in the DFT code, with the same PAW files. A threshold shift is the vacuum step of a blank, which is the same stack with a layer of HfO₂, less this stack's.", "check_against_measurements": "This method missed its check: for six elements, differences between mean shifts were 0.32 V off, where 0.25 was allowed and predicting no change gives 0.44. That supports a large change's direction, and not its size. The other quantities are unchecked. Measured with Sr alone, in other stacks: the most negative of five caps of unknown dose (Kirsch et al., Applied Physics Letters, 2008), whose shifts were 0.25 to 0.6 V in size (Sivasubramani et al., VLSI Symposium 2007). No measured shift was compared for Zr.", "limits": "There is no silicon channel, gate metal or fixed charge, and the layer was put at the interface by hand. The potentials have no explicit long-range electrostatics. PET-MAD's energies favour large dipoles more than r²SCAN's do, so it probably exaggerates differences between layers. The slab's free faces can set its gap. The melt's height is fixed by an assumed volume for each oxide, which the added thickness mostly repeats.", "note": "This is one small glass. Its step scatters from glass to glass by 0.6 to 1.2 V, depending on the layer, so only the mean of many is a prediction. A state's shares are as the DFT code divides it among the atoms, and another division would give other shares.", "zero_of_the_shifts": "The blank only adds HfO₂ to HfO₂, which should shift nothing, yet its vacuum step lies 0.26 ± 0.05 V from that of the stack with no layer, for an unknown cause. So the zero of these shifts is unsure by about that much, and those from the blank were mostly more negative than the measured ones.", "threshold_shift_of_all_cells_V": {"mean": -0.602, "standard_error": 0.078, "cells": 128, "mean_from_the_stack_with_no_layer": -0.338}, "r2SCAN": {"vacuum_step_hafnia_less_silica_eV": -1.137, "slab_gap_eV": 4.268, "highest_filled_state_shares": {"O": 0.94, "Si": 0.04, "Hf": 0.0, "Zr": 0.0, "Sr": 0.01}, "lowest_empty_state_shares": {"O": 0.4, "Si": 0.0, "Hf": 0.59, "Zr": 0.01, "Sr": 0.0}, "threshold_shift_V": -0.447, "largest_force_left_eV_per_angstrom": 0.083, "dopants": {"Sr": {"effective_coordination_number": 5.37, "oxygen_bond_angstrom": 2.508, "share_of_its_oxygens_on_Si": 0.56, "share_of_its_oxygens_on_Hf": 0.33}, "Zr": {"effective_coordination_number": 4.62, "oxygen_bond_angstrom": 2.067, "share_of_its_oxygens_on_Si": 0.42, "share_of_its_oxygens_on_Hf": 0.47}}, "Si_O_Si_bridges": 42, "oxygens_on_one_Si": 12, "O_O_bonds": 0}, "structure_from_the_learned_potentials": {"cell_angstrom": [10.5, 10.5, 29.0], "elements": "O O Si O O O O Si O O O Si O O O Si O Si Si O O O O O O O Si O Si Si O O O Si O O Si O Si O Si O O O O Si O O Si O Si O O O O Si O O Si O O Si Si O O Si Si O Si Si O O O Hf O Hf O Hf Hf Hf Hf Hf O O O O O Hf O O O O O O O Hf O Hf O Hf O Hf O O Hf O Hf O Hf O O O Hf O O O O Hf O O O O O Hf O Hf Hf O O O Hf O Hf O O O O Hf O Hf O O O O Zr O O Zr O Zr O O O Sr O O O Zr O O Sr Sr Sr O", "tags": "01110110011110011111010011011001010100000110011000001100011110110000110111122212122222121112121122212221112212111122212212121121121111112222212111111111111111111111", "positions_angstrom": [[8.967, 6.445, 8.194], [1.244, 9.325, 11.915], [1.545, 2.784, 11.788], [5.028, 6.842, 9.697], [9.405, 0.626, 8.08], [9.647, 5.214, 12.987], [9.36, 4.808, 10.358], [9.169, 3.607, 6.325], [5.308, 5.463, 5.366], [5.584, 3.366, 13.176], [9.118, 6.986, 14.919], [10.262, 6.155, 14.164], [2.191, 1.264, 11.625], [7.286, 8.563, 7.958], [1.901, 3.538, 7.607], [8.96, 2.095, 16.361], [7.238, 0.642, 9.144], [2.057, 4.347, 9.001], [8.799, 0.129, 9.466], [2.744, 9.739, 9.808], [4.008, 9.13, 7.447], [3.639, 4.725, 9.167], [6.119, 5.39, 7.799], [0.86, 5.498, 8.868], [5.902, 2.611, 10.578], [9.89, 9.469, 13.808], [3.455, 10.267, 8.442], [5.979, 0.064, 11.197], [2.479, 10.161, 11.338], [6.698, 5.622, 6.247], [3.082, 10.198, 5.285], [9.285, 0.707, 10.828], [2.336, 0.606, 7.618], [0.843, 8.881, 13.414], [7.866, 4.524, 5.9], [8.789, 0.718, 15.53], [9.377, 0.523, 6.453], [7.292, 7.122, 5.891], [1.704, 3.716, 6.004], [3.676, 7.601, 5.151], [1.979, 0.696, 6.024], [3.803, 9.824, 12.249], [7.603, 7.232, 10.196], [3.804, 6.419, 7.331], [4.608, 0.813, 8.965], [6.326, 3.679, 11.798], [6.049, 10.11, 13.669], [8.884, 2.026, 6.001], [8.414, 7.812, 8.868], [9.402, 3.874, 7.91], [4.685, 5.792, 8.522], [0.396, 0.261, 5.876], [1.781, 3.504, 10.358], [0.803, 5.374, 15.156], [2.661, 4.949, 5.442], [9.754, 5.168, 8.815], [0.123, 4.007, 5.643], [10.434, 2.908, 12.053], [5.435, 9.514, 12.319], [6.227, 5.281, 11.411], [0.837, 7.241, 13.52], [7.172, 8.71, 6.324], [9.365, 4.127, 11.821], [7.939, 3.384, 12.075], [8.358, 9.813, 5.955], [4.127, 9.036, 5.83], [3.829, 6.07, 5.748], [2.122, 2.226, 5.448], [6.185, 6.824, 10.836], [5.916, 1.08, 9.926], [5.762, 9.239, 5.658], [9.291, 9.016, 9.424], [9.126, 9.682, 18.156], [7.226, 3.185, 18.468], [9.042, 4.34, 18.343], [3.819, 9.398, 22.314], [0.317, 5.517, 23.794], [2.066, 1.562, 23.417], [3.883, 8.395, 18.49], [7.314, 4.154, 22.324], [5.533, 5.781, 19.678], [2.067, 6.814, 23.422], [9.057, 5.564, 21.842], [7.319, 7.962, 23.849], [9.055, 0.314, 21.831], [0.317, 7.96, 23.844], [3.806, 9.694, 20.17], [0.316, 4.151, 22.319], [3.489, 3.452, 16.109], [2.087, 7.091, 17.98], [5.552, 1.942, 18.075], [5.57, 8.284, 22.033], [5.567, 4.461, 18.041], [2.066, 5.563, 21.838], [0.379, 6.891, 19.951], [0.317, 8.36, 18.535], [7.314, 2.709, 23.846], [7.316, 9.4, 22.314], [9.063, 3.038, 22.03], [9.068, 5.808, 19.726], [9.066, 8.284, 22.03], [0.316, 9.399, 22.315], [7.311, 0.267, 23.788], [0.347, 4.391, 20.177], [7.304, 8.339, 18.477], [0.288, 9.665, 20.176], [9.062, 1.563, 23.416], [5.565, 3.037, 22.033], [2.05, 0.604, 19.732], [5.568, 5.566, 21.84], [3.678, 6.178, 15.108], [3.524, 8.685, 16.495], [0.288, 3.175, 18.481], [3.753, 1.727, 19.807], [3.818, 0.264, 23.787], [2.068, 3.034, 22.027], [0.317, 2.707, 23.839], [9.039, 0.482, 19.707], [5.564, 0.314, 21.829], [3.817, 7.959, 23.844], [7.304, 6.875, 19.949], [2.067, 8.284, 22.03], [5.576, 9.724, 18.285], [5.568, 6.813, 23.427], [0.476, 8.624, 16.472], [3.767, 3.128, 18.23], [5.564, 1.56, 23.417], [7.324, 1.685, 19.883], [3.813, 4.375, 20.022], [0.308, 0.266, 23.787], [5.522, 0.614, 19.724], [10.358, 2.962, 16.276], [2.084, 5.747, 19.671], [7.372, 9.646, 20.149], [3.989, 0.748, 15.828], [0.276, 1.698, 19.875], [7.313, 5.517, 23.804], [9.065, 6.814, 23.426], [3.813, 2.706, 23.846], [3.817, 4.151, 22.321], [2.064, 0.312, 21.834], [1.955, 4.347, 18.158], [3.816, 5.516, 23.796], [3.772, 6.916, 19.942], [2.318, 7.279, 15.688], [2.235, 3.405, 13.123], [5.554, 7.199, 18.167], [9.154, 8.887, 15.709], [1.604, 1.469, 14.92], [1.718, 3.422, 15.206], [7.206, 4.389, 20.154], [7.354, 8.652, 16.437], [9.013, 1.816, 18.011], [8.449, 0.837, 12.903], [2.052, 9.731, 18.273], [2.033, 9.198, 14.482], [7.57, 2.958, 16.299], [2.312, 0.031, 16.206], [9.093, 7.203, 18.188], [2.003, 1.8, 17.902], [3.991, 1.578, 13.595], [6.189, 0.233, 16.111], [5.531, 4.762, 15.402], [5.768, 7.956, 11.952]]}, "structure_after_r2SCAN": {"cell_angstrom": [10.5, 10.5, 29.0], "elements": "O O Si O O O O Si O O O Si O O O Si O Si Si O O O O O O O Si O Si Si O O O Si O O Si O Si O Si O O O O Si O O Si O Si O O O O Si O O Si O O Si Si O O Si Si O Si Si O O O Hf O Hf O Hf Hf Hf Hf Hf O O O O O Hf O O O O O O O Hf O Hf O Hf O Hf O O Hf O Hf O Hf O O O Hf O O O O Hf O O O O O Hf O Hf Hf O O O Hf O Hf O O O O Hf O Hf O O O O Zr O O Zr O Zr O O O Sr O O O Zr O O Sr Sr Sr O", "tags": "01110110011110011111010011011001010100000110011000001100011110110000110111122212122222121112121122212221112212111122212212121121121111112222212111111111111111111111", "positions_angstrom": [[8.967, 6.445, 8.194], [1.164, 9.132, 11.767], [1.472, 2.672, 11.706], [5.028, 6.851, 9.682], [9.405, 0.626, 8.08], [9.483, 5.004, 12.915], [9.309, 4.758, 10.32], [9.169, 3.607, 6.325], [5.308, 5.463, 5.366], [5.501, 3.329, 13.122], [8.872, 6.773, 14.729], [10.064, 5.956, 14.064], [2.09, 1.141, 11.567], [7.286, 8.563, 7.958], [1.901, 3.538, 7.607], [8.741, 1.787, 16.147], [7.253, 0.657, 9.152], [2.054, 4.338, 9.002], [8.806, 0.115, 9.458], [2.737, 9.672, 9.763], [4.008, 9.13, 7.447], [3.63, 4.736, 9.174], [6.119, 5.39, 7.799], [0.86, 5.498, 8.868], [5.8, 2.528, 10.579], [9.695, 9.221, 13.6], [3.455, 10.267, 8.442], [5.934, -0.095, 11.104], [2.392, 10.044, 11.286], [6.698, 5.622, 6.247], [3.082, 10.198, 5.285], [9.312, 0.654, 10.823], [2.336, 0.606, 7.618], [0.659, 8.672, 13.231], [7.866, 4.524, 5.9], [8.598, 0.399, 15.336], [9.377, 0.523, 6.453], [7.292, 7.122, 5.891], [1.704, 3.716, 6.004], [3.676, 7.601, 5.151], [1.979, 0.696, 6.024], [3.718, 9.731, 12.206], [7.593, 7.236, 10.199], [3.804, 6.419, 7.331], [4.608, 0.813, 8.965], [6.258, 3.616, 11.751], [5.956, 10.067, 13.579], [8.884, 2.026, 6.001], [8.414, 7.812, 8.868], [9.402, 3.874, 7.91], [4.685, 5.792, 8.522], [0.396, 0.261, 5.876], [1.781, 3.434, 10.315], [0.574, 5.19, 15.088], [2.661, 4.949, 5.442], [9.754, 5.168, 8.815], [0.123, 4.007, 5.643], [10.365, 2.786, 11.916], [5.342, 9.421, 12.256], [6.224, 5.214, 11.335], [0.666, 7.02, 13.397], [7.172, 8.71, 6.324], [9.273, 3.967, 11.715], [7.853, 3.224, 11.957], [8.358, 9.813, 5.955], [4.127, 9.036, 5.83], [3.829, 6.07, 5.748], [2.122, 2.226, 5.448], [6.18, 6.778, 10.821], [5.903, 1.02, 9.918], [5.762, 9.239, 5.658], [9.3, 9.007, 9.405], [8.897, 9.306, 17.85], [6.993, 2.782, 18.256], [8.794, 3.953, 18.115], [3.564, 8.958, 22.05], [0.063, 5.077, 23.53], [1.811, 1.122, 23.154], [3.634, 7.998, 18.232], [7.06, 3.714, 22.06], [5.282, 5.375, 19.428], [1.813, 6.374, 23.158], [8.802, 5.125, 21.579], [7.064, 7.522, 23.585], [8.8, -0.126, 21.567], [0.062, 7.52, 23.581], [3.553, 9.273, 19.917], [0.062, 3.711, 22.056], [3.382, 3.122, 15.901], [1.849, 6.723, 17.729], [5.326, 1.55, 17.878], [5.315, 7.844, 21.77], [5.347, 4.062, 17.817], [1.811, 5.124, 21.575], [0.145, 6.476, 19.687], [0.086, 7.953, 18.269], [7.06, 2.269, 23.583], [7.062, 8.96, 22.051], [8.809, 2.598, 21.767], [8.825, 5.416, 19.475], [8.811, 7.844, 21.767], [0.061, 8.959, 22.052], [7.056, -0.173, 23.525], [0.124, 3.977, 19.915], [7.045, 7.927, 18.215], [0.028, 9.235, 19.914], [8.808, 1.124, 23.153], [5.31, 2.598, 21.769], [1.8, 0.198, 19.494], [5.313, 5.126, 21.577], [3.376, 5.806, 14.904], [3.312, 8.362, 16.263], [0.053, 2.775, 18.246], [3.507, 1.302, 19.558], [3.564, -0.176, 23.524], [1.814, 2.595, 21.764], [0.062, 2.268, 23.576], [8.803, 0.061, 19.448], [5.309, -0.125, 21.565], [3.562, 7.519, 23.581], [7.042, 6.457, 19.685], [1.812, 7.845, 21.766], [5.336, 9.316, 18.06], [5.314, 6.373, 23.163], [0.244, 8.27, 16.221], [3.558, 2.717, 17.984], [5.31, 1.12, 23.154], [7.099, 1.257, 19.641], [3.551, 3.953, 19.749], [0.054, -0.173, 23.523], [5.277, 0.199, 19.491], [10.117, 2.666, 16.049], [1.839, 5.337, 19.39], [7.147, 9.215, 19.885], [3.798, 0.455, 15.723], [0.027, 1.281, 19.635], [7.059, 5.078, 23.541], [8.811, 6.375, 23.163], [3.559, 2.267, 23.583], [3.562, 3.711, 22.058], [1.809, -0.128, 21.571], [1.7, 3.962, 17.835], [3.562, 5.077, 23.532], [3.525, 6.498, 19.68], [2.072, 7.001, 15.433], [2.12, 3.288, 13.06], [5.303, 6.78, 17.885], [8.915, 8.661, 15.522], [1.477, 1.295, 14.76], [1.561, 3.24, 15.112], [6.953, 3.971, 19.92], [7.101, 8.307, 16.194], [8.792, 1.441, 17.777], [8.281, 0.663, 12.81], [1.803, 9.354, 18.027], [1.838, 8.995, 14.298], [7.323, 2.588, 16.086], [2.103, -0.232, 16.006], [8.845, 6.819, 17.957], [1.755, 1.426, 17.674], [3.897, 1.519, 13.575], [5.998, -0.059, 15.972], [5.359, 4.652, 15.295], [5.719, 7.858, 11.971]]}, "run_times": ["melt and quench of 2 cells with the learned potential PET-MAD, 64 runs (164 atoms): 3,184 to 4,962 s each on 4 vCPUs (AMD EPYC, Intel Xeon).", "r²SCAN relaxation, 128 runs (164 atoms): 120 to 1,260 s each on 16 vCPUs (AMD EPYC, Intel Xeon).", "HSE06 single point, 4 runs (164 atoms): 461 to 1,024 s each on 16 vCPUs (AMD EPYC, Intel Xeon)."]}